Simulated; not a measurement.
{"formula": "Cd2ZnSe2S", "space_group": "Cmc2_1", "property": "point defect", "of": {"defect": "Fe on Zn's site"}, "method": {"name": "HSE06 supercell at one k-point, with the atoms held where r²SCAN+rVV10 left them after a search in PBEsol, and corrected for its size", "program": "VASP 6.6.1, with our DFT code for the band gap and the permittivities, and pydefect 0.10.1 for the correction", "known_error": "Twelve levels of V to Ni in five semiconductors, none an oxide or halide, lay 0.2 eV too near the valence band on average and up to 0.75."}, "notes": ["Charges from +4 to −2 were calculated, in a supercell of 48 atoms whose images lie 9.8 Å apart. There, at one mean-value k-point, away from Γ, VASP relaxed 34 defect structures with PBEsol, and then, with r²SCAN+rVV10, the best at each charge that the defect held. A relaxation stops, often at its first step in the second functional, once it is predicted to gain under 4 meV more in the first or 8 meV in the second, and that gain is counted. One that runs out of steps may have up to 50 meV left. The size correction (after Kumagai and Oba) uses a static permittivity of 9.2 to 9.8 by axis.", "VASP then ran HSE06 on four of the defect's structures and on the perfect cell, with the atoms held. Those are the states that were stable in r²SCAN or might become so, with any other spin that lay lowest in PBEsol but that neither of the two could hold, and the hybrid hasn't tested any other charge. The valence-band top is the perfect cell's highest level, moved by r²SCAN's step from its k-point to the true top, and the gap of 2.0 eV is HSE06's by our DFT code.", "Where Fe has a partly filled d or f shell, its levels are less sure, since its structures and spins come from semilocal functionals, and a hybrid too can misplace such a shell.", "An electron that might trap itself beside it wasn't sought. Only the nearest neighbours are listed, so longer bonds may be left out.", "The remaining notes are on the crystal's structure and ground state.", "The gap in r²SCAN+rVV10 is typically 20 to 30% too narrow, by our tests."], "values": {"host_band_gap_eV": 2.03, "stable_charges": [1, 0], "transition_levels": [{"charges": "+1/0", "above_valence_band_eV": 0.51, "below_conduction_band_eV": 1.51}]}, "structure": {"cell": {"a": 12.505, "b": 7.166, "c": 6.708}, "sites": [["Cd", "8b", 0.1588, 0.1754, 0], ["Zn", "4a", 0, 0.3515, 0.4833], ["Se", "8b", 0.1557, 0.1793, 0.6059], ["S", "4a", 0, 0.3563, 0.1348]], "relaxed_in": "r²SCAN+rVV10", "starting_structure": "a calculated one from the Alexandria database"}, "ground_state": {"method": "r²SCAN+rVV10", "program": "our DFT code", "energy_above_hull_meV_per_atom": 22, "magnetic_order": "none"}, "notes_on_the_results": {"notes": ["As the Fermi level rises through the gap, the defect's charge goes from +1 to 0. (+1/0) lies 0.51 eV above the valence-band top and 1.51 eV below the conduction-band bottom. No negative state was found to be stable in the gap.", "Counting from the valence-band top, the study from r²SCAN+rVV10's energies, in the same gap, has (+1/0) at 0.93 eV.", "At a charge of 0, with four unpaired electrons and 95% of the atoms' spin on one Fe, it has 2 S at 2.33 Å and 2 Se at 2.46 Å, where Zn had 2 S at 2.33 Å and 2 Se at 2.45 Å. At a charge of +1, with five unpaired electrons and 86% of the atoms' spin on one Fe, it has 2 S at 2.29 Å and 2 Se at 2.41 Å, where Zn had 2 S at 2.33 Å and 2 Se at 2.45 Å.", "In HSE06 some of the charge is in a band at a charge of +3 and +2, so those are left out."]}, "run_times": {"this_property": ["Our DFT code, r²SCAN single point, 2 runs (12 atoms): 9 s (36 k-points) and 20 s (128 k-points) on 4 vCPUs (AMD EPYC).", "Our DFT code, r²SCAN single point with band energies, 3 runs (12 atoms, 36 k-points): from 10 s (bands at 4 k-points) to 27 s (bands at 57 k-points) on 4 vCPUs (AMD EPYC), summing to 47 s.", "Our DFT code, HSE06 single point (12 atoms, 36 k-points): 69 s on 16 vCPUs (AMD EPYC).", "Our DFT code, r²SCAN single point with band energies (12 atoms, 64 k-points, bands at 4 k-points): 20 s on 4 vCPUs (AMD EPYC).", "Our DFT code, r²SCAN DFPT Γ-point phonons, permittivity and Born charges with their ground state (12 atoms, 72 k-points, 6×6×6 k-mesh for the density and further k-points of its own for the field's response): 2.7 min on 16 vCPUs (AMD EPYC).", "pydefect, finite-size charge corrections, 41 runs: 2 to 3 s each on 4 vCPUs, summing to 89 s.", "Its runs, timed or not, include those on the perfect crystal, and the semilocal search for the defect's structures."]}}